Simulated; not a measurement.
{"formula": "CoPaO4", "space_group": "P4/nbm", "property": "refractive index and optical absorption", "method": {"name": "r²SCAN+U by independent particles, moved to HSE06's gap, without excitons, local fields, phonons or spin–orbit coupling", "program": "dft", "known_error": "We have no test on magnets, and in our tests on 54 other crystals with direct gaps over 1.2 eV, it missed the refractive index measured below the gap by 3% on average."}, "notes": ["In a magnet one shift for all transitions is crude, and those within an ion's own shell, which colour many such crystals, are missing. If p, d or f levels of Pa form a band edge, spin–orbit coupling mixes them, which can brighten a weak or forbidden transition, though not one that parity forbids, and can shrink the spread between polarisations. r²SCAN+U misplaces the f levels of Pa, so the transitions from or to them are unreliable.", "The onsets share the error of HSE06's gap. In our tests on 44 magnetic insulators of 3d metals, HSE06 missed the measured gap, mostly an edge of absorption, by 0.7 eV on average, and was usually too wide.", "The remaining notes are on the crystal's structure and ground state.", "Few compounds of Pa have been made, so a missing competing phase is likelier than usual.", "In our tests on oxides, the gap in r²SCAN with a U missed measured ones by 0.5 eV on average, and was about as often too wide as too narrow.", "r²SCAN+U can choose the wrong magnetic order, or give one to a crystal that really has none."], "structure": {"origin_choice": 2, "cell": {"a": 5.326, "c": 4.983}, "sites": [["Co", "2c", 0.75, 0.25, 0], ["Pa", "2b", 0.25, 0.25, 0.5], ["O", "8m", 0.0653, 0.9347, 0.2576]], "relaxed_in": "r²SCAN+U (U = 2.3 eV on Co)", "starting_structure": "a calculated one from the Alexandria database"}, "values": {"refractive_index_at_long_wavelengths": 2.39, "electronic_permittivity": 5.73, "refractive_index_at_589_nm": 2.54, "birefringence_at_long_wavelengths": 0.006, "birefringence_at_589_nm": 0.002, "abbe_number": 11, "onset_of_direct_absorption_at_1_per_μm_eV": 2.97, "onset_above_band_gap_eV": 0.11, "onset_of_direct_absorption_at_10_per_μm_eV": 3.33, "direct_absorption_at_589_nm_per_μm": 0, "efficiency_of_an_ideal_solar_cell_0.5_μm_thick_by_direct_absorption_percent": 5.0}, "ground_state": {"method": "r²SCAN+U", "program": "dft", "energy_above_hull_meV_per_atom": 87, "magnetic_order": "antiferromagnetic"}, "notes_on_the_results": {"notes": ["Every transition is moved up by 1.34 eV, which makes the least direct gap 2.87 eV, as in HSE06. That is also its band gap, to within 0.02 eV.", "The transition across r²SCAN+U's least direct gap, at M, is forbidden or nearly so: its Kane energy 2|p|²/m is under 0.01 eV. No transition at that point up to 3.0 eV higher has a mean Kane energy of 1 eV.", "Some polarisation reaches 1 per μm at 2.95 eV, and at 3.13 eV all of them do, a spread of 0.18 eV. By axis, it is first reached at 2.95 eV across c and 3.13 eV along c.", "Up to 10 eV, the mean ε₂, smoothed by 0.1 eV, has peaks of 4.3 at 4.2 eV and 7.5 at 5.4 eV.", "Sunlight (AM1.5G) offers 2.7 mA/cm² above the band gap of 2.86 eV, of which a film 500 nm thick on a mirror, with no reflection at its front, absorbs 2.1. With only the radiative loss of a perfect absorber with that gap, a film's efficiency would be 5.0%."]}, "run_times": {"this_property": ["HSE06 single point with band energies (12 atoms, 54 k-points, bands at 6 k-points, spin-polarised): 2.4 min on 16 vCPUs (Intel Xeon).", "r²SCAN+U single point with independent-particle optics, 2 runs (12 atoms, 250 k-points, spin-polarised): 57 s (1 k-point for the optics, 51 empty bands) and 9.4 min (67 empty bands, k·p interpolation between the k-points) on 4 vCPUs.", "Together these used 80 vCPU-minutes."]}}